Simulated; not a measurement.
{"formula": "Ra2TcF8", "space_group": "C2/m", "property": "refractive index and optical absorption", "method": {"name": "r²SCAN by independent particles, moved to HSE06's gap, without excitons, local fields, phonons or spin–orbit coupling", "program": "dft", "known_error": "We have no test on magnets, and in our tests on 54 other crystals with direct gaps over 1.2 eV, it missed the refractive index measured below the gap by 3% on average."}, "notes": ["In a magnet one shift for all transitions is crude, and those within an ion's own shell, which colour many such crystals, are missing.", "Spin–orbit coupling, which is left out, may change the gap and this spectrum.", "The onsets share the error of HSE06's gap. In our one test on a magnet of a 4d or 5d metal HSE06's gap was about 2 eV wider than the measured one, and in 44 magnetic insulators of 3d metals it missed by 0.7 eV on average.", "Coordinates of k are in the reciprocal axes of the conventional cell.", "The remaining notes are on the crystal's structure and ground state.", "Nearly all the compounds of Ra from which the hull is built are copies of like elements' compounds, so a missing competing phase is likelier than usual.", "r²SCAN can choose the wrong magnetic order, or give one to a crystal that really has none."], "caution": "The crystal's structure or ground state is in some doubt; see the notes after the results.", "values": {"refractive_index_at_long_wavelengths": 1.53, "electronic_permittivity": 2.33, "refractive_index_at_589_nm": 1.54, "refractive_index_at_589_nm_by_polarisation": {"along b": 1.52, "nearly perpendicular to the ab plane": 1.54, "at 8° from a": 1.55}, "birefringence_at_long_wavelengths": 0.032, "birefringence_at_589_nm": 0.034, "abbe_number": 67, "onset_of_direct_absorption_at_1_per_μm_eV": 6.06, "onset_above_band_gap_eV": 1.74, "onset_of_direct_absorption_at_10_per_μm_eV": 7.37, "direct_absorption_at_589_nm_per_μm": 0, "efficiency_of_an_ideal_solar_cell_0.5_μm_thick_by_direct_absorption_percent": 0.0}, "structure": {"cell": {"a": 10.961, "b": 8.169, "c": 5.063, "beta": 109.25}, "sites": [["Ra", "4i", 0.3337, 0, 0.6411], ["Tc", "2a", 0, 0, 0], ["F", "4i", 0.1088, 0, 0.7701], ["F", "4i", 0.4114, 0, 0.1946], ["F", "8j", 0.1142, 0.166, 0.2352]], "relaxed_in": "r²SCAN", "starting_structure": "a guess, made by putting other elements into another crystal's structure, with its cell estimated from like compounds, by learned potentials and a fit to DFT's volumes"}, "ground_state": {"method": "r²SCAN", "program": "dft", "energy_above_hull_meV_per_atom": 0, "magnetic_order": "ferromagnetic", "kind_of_order_is_decided_in_this_method": false}, "notes_on_the_results": {"notes": ["Every transition is moved up by 1.61 eV, which makes the least direct gap 5.44 eV, as in HSE06. The band gap in HSE06 is 4.32 eV, and without a phonon or the flip of a spin nothing is absorbed between the two.", "The transition across r²SCAN's least direct gap, at the zone-boundary point k = (0.5, 0.5, −0.5), is forbidden or nearly so: its Kane energy 2|p|²/m is under 0.01 eV. The first transition at that point whose mean Kane energy is 1 eV or more lies 2.57 eV higher.", "Direct absorption that is under 1 per μm, but can still matter in a thick piece, begins at the least direct gap of 5.44 eV.", "Some polarisation reaches 1 per μm at 5.76 eV, and at 6.31 eV all of them do, a spread of 0.55 eV. The first polarisation lies at 55° from c and the last along b, 90° apart. In between, the strongest absorption falls back to 1.1 per μm, at 5.96 eV.", "Up to 12 eV, the mean ε₂, smoothed by 0.1 eV, has peaks of 2.3 at 8.0 eV, 2.4 at 10.1 eV, 2.3 at 10.6 eV and 2.3 at 10.9 eV.", "The remaining notes are on the crystal's structure and ground state.", "The magnetic order is undecided, since the lowest states are too close to rank with confidence.", "Without a U, the gap in r²SCAN of a compound with moments on an open d shell can be several times too narrow."]}, "run_times": {"this_property": ["HSE06 single point with band energies (11 atoms, 36 k-points, bands at 7 k-points, spin-polarised): 41 s on 16 vCPUs (Intel Xeon).", "r²SCAN single point with independent-particle optics, 2 runs (11 atoms, 224 k-points, spin-polarised): 62 s (1 k-point for the optics, 38 empty bands) and 12 min (57 empty bands, k·p interpolation between the k-points) on 16 vCPUs (Intel Xeon).", "Together these used 3.6 vCPU-hours."]}}